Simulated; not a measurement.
{"material": "amorphous Al₇₃Si₂₇ oxynitride with 47% N", "family": "silicate glasses and oxynitrides", "design": {"base": "Al", "second": "Si", "second_percent": 27, "third": null, "third_percent": 0, "fourth": null, "fourth_percent": 0, "nitrogen": 47}, "nominal_atomic_percent": {"Al": 31.41, "N": 26.78, "O": 30.19, "Si": 11.62}, "method": "The learned potential PET-MAD-S 1.6 cooled 6 melts of about 100 atoms (starting temperature 3800 to 4200 K) at 83 to 93 K/ps, with its pressure corrected to DFT's, to 45% of their starting temperature, and then to 300 K in a few ps. r²SCAN+rVV10 then relaxed each glass's atoms and volume at 0 K. Springs kept the hot anions from pairing. So fast a quench leaves more disorder than a real glass has, and the composition may really crystallise or unmix. VASP then calculated the cells in r²SCAN+rVV10 at one k-point, without spin. A cell counts as relaxed if no force is over 0.15 eV/Å. A learned potential proposes how the ions follow a strain or a field, and directions in which it slides are pinned. That can leave one cell's modulus a fifth too high. The moduli are Voigt's averages, an upper bound. Neighbours are counted within 1.32 times the cation's usual distance to its three nearest anions, and their means are over the cations. The mean bond length averages each kind of bond's median. The formation energy is from the elements' crystals and molecules, whose runs had their own cutoff and k-meshes, with no correction. The electrons' responses are plain r²SCAN's. The spectrum is of independent electrons on a finer mesh, with the empty bands raised by HSE06's shift. Tauc's line is fitted where α is 30,000 to 200,000 per cm, and no gap is given where it ends well below the cells' lowest transitions. The index is at 633 nm, from ε∞ in a finite field, with that spectrum's dispersion.", "check_against_measurements": {"summary": "Against measurements on dense films and bulk glasses of oxides and oxynitrides, this method's mean error, and its root-mean-square error in a change, were: density 1% low and 5% (45 cases); Young's modulus 18% low and 21% (29 cases); index 1% high and 3% (34 cases); dielectric constant κ 3% low and 37% (76 cases); Tauc gap 13% low and 23% (31 cases, and 1 with no value). Over amorphous materials of all sorts, they were 1% high and 2% for 50 bond lengths, and 1% high and 13% for 53 coordination numbers. No formation energy or thermal conductivity was compared.", "properties": {"density": {"bar": "met", "least_change_taken_as_resolved": "12%"}, "Young's modulus": {"bar": "missed, with an error in a change of 21% (23% among films), against a bar of 11% and 64% for predicting no change", "least_change_taken_as_resolved": "26%"}, "refractive index": {"bar": "missed, with an error in a change of 4.1% among films, against a bar of 3.5% and 19% for predicting no change", "least_change_taken_as_resolved": "7%"}, "dielectric constant κ": {"bar": "missed, with an error in a change of 37% (45% among films), against a bar of 15% and 90% for predicting no change", "least_change_taken_as_resolved": "57%"}, "Tauc gap": {"bar": "missed, with an error in a change of 23%, against a bar of 9% and 39% for predicting no change", "least_change_taken_as_resolved": "26%"}, "mean bond length": {"bar": "missed, with an error in a change of 2.7% among films, against a bar of 2% and 22% for predicting no change", "least_change_taken_as_resolved": "4%"}, "mean coordination number": {"bar": "missed, with an error in a change of 13% (15% among films), against a bar of 10% and 69% for predicting no change", "least_change_taken_as_resolved": "17%"}}}, "density_g_per_cm3": {"mean": 3.097, "standard_error": 0.02, "cells": 6}, "youngs_modulus_gpa": {"mean": 195.969, "standard_error": 3.904, "cells": 6}, "refractive_index": {"mean": 1.866, "standard_error": 0.008, "cells": 4}, "static_dielectric_constant": {"mean": 9.807, "standard_error": 0.41, "cells": 4}, "tauc_gap_ev": {"mean": 4.662, "standard_error": 0.065, "cells": 4}, "mean_coordination": {"mean": 4.266, "standard_error": 0.035, "cells": 6}, "mean_bond_length_angstrom": {"mean": 1.815, "standard_error": 0.005, "cells": 6}, "formation_energy_ev_per_atom": {"mean": -2.208, "standard_error": 0.008, "cells": 6}, "reuss_lower_bound_on_youngs_modulus_gpa": 188.215, "neighbours": {"Al": {"N": {"number": 2.148, "median_distance_angstrom": 1.893}, "O": {"number": 2.217, "median_distance_angstrom": 1.822}}, "N": {"Al": {"number": 2.522, "median_distance_angstrom": 1.893}, "Si": {"number": 1.081, "median_distance_angstrom": 1.719}}, "O": {"Al": {"number": 2.302, "median_distance_angstrom": 1.822}, "Si": {"number": 0.582, "median_distance_angstrom": 1.653}}, "Si": {"N": {"number": 2.486, "median_distance_angstrom": 1.719}, "O": {"number": 1.514, "median_distance_angstrom": 1.653}}}, "spectrum": {"note": "Near and below the gap it includes the defect states that so fast a quench leaves.", "photon_energy_ev": [3.7, 4.2, 4.7, 5.2, 5.7, 6.2, 6.7, 7.2, 7.7], "epsilon_2": [0.0, 0.004, 0.04, 0.147, 0.306, 0.55, 0.907, 1.268, 1.88]}, "notes_on_the_results": {"remarks": ["HSE06's highest filled and lowest empty levels at Γ, which may be a defect's, lie 4.43, 4.39, 4.29, 3.96 eV apart in the cells. It puts the six levels on each side of the gap 0.90 eV further apart, on average, than r²SCAN does.", "Tauc's line is fitted to the cells' mean r²SCAN spectrum of independent electrons, raised by that much, where α is 30,000 to 200,000 cm⁻¹. α first reaches 10,000 cm⁻¹ at 5.05 eV and 100,000 cm⁻¹ at 6.40 eV.", "The cells' own indices are 1.865, 1.887, 1.855, 1.855, and those cells' mean density is 3.099 g/cm³."]}, "run_times": ["melt and quench on the learned potential PET-MAD-S 1.6 (with VASP's single points, to correct its pressure), 6 runs (100 to 102 atoms): 4,621 to 5,449 s each on 4 vCPUs (AMD EPYC).", "r²SCAN+rVV10 relaxation in VASP, 6 runs (100 to 102 atoms): 217 to 422 s each on 16 vCPUs (AMD EPYC).", "r²SCAN response to a field in VASP, 4 runs (100 to 102 atoms): 542 to 831 s each on 16 vCPUs (AMD EPYC).", "r²SCAN+rVV10 force constants in VASP, 4 runs (100 to 102 atoms): 393 to 699 s each on 16 vCPUs (AMD EPYC).", "r²SCAN+rVV10 elastic constants in VASP, 6 runs (100 to 102 atoms): 526 to 967 s each on 16 vCPUs (AMD EPYC).", "HSE06 levels in VASP, 4 runs (100 to 102 atoms): 86 to 131 s each on 16 vCPUs (AMD EPYC).", "r²SCAN optical spectrum in VASP, 4 runs (100 to 102 atoms): 351 to 581 s each on 16 vCPUs (AMD EPYC)."]}